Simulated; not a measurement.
{"formula": "Ba6Ti2Nb10Si8O51", "space_group": "P1", "property": "relaxed structure and formation energy", "method": {"name": "r²SCAN", "program": "dft", "known_error": "On oxides and halides in our tests, it missed measured formation enthalpies by 0.07 eV per atom and volumes by 1% on average. Its competing phases and elements may have used any of our builds. Put on one zero, their energies agreed within 0.13 meV per atom in nine of ten, but about one magnetic run in fifty ended in another state."}, "notes": ["A learned potential took the relaxation's first steps, and DFT finished it. No distortion of lower symmetry was looked for, except any that an order of spins or orbitals brings, so the crystal may be unstable against one.", "The hull is built from a list of measured and predicted phases of these elements, in the same method. Most of those were relaxed by a learned potential and then loosely by DFT, which in a few left the potential's cell as it was.", "In our tests the cohesive energies of 22 transition metals missed by 0.4 eV per atom on average, and a compound carries its elements' errors in proportion.", "A label such as Ba1 counts that element's sites, in the structure's order.", "The relaxed crystal is itself among the listed phases, one from the Materials Project.", "In a wide-gap oxide of Ti, V, Nb, Ta, Mo or W, the gap in r²SCAN is typically 0 to 15% below the measured edge of absorption, by our tests."], "caution": "Some of these results are doubtful; see the notes after them.", "structure": {"cell": {"a": 8.98, "b": 11.924, "c": 11.933, "alpha": 82.59, "beta": 67.96, "gamma": 67.97}, "sites": [["Ba", "1a", 0, 0, 0], ["Ba", "1a", 0.0003, 0.5022, 0.5029], ["Ba", "1a", 0.4038, 0.1971, 0.1958], ["Ba", "1a", 0.4102, 0.6965, 0.6962], ["Ba", "1a", 0.5889, 0.4032, 0.4017], ["Ba", "1a", 0.5956, 0.8981, 0.8978], ["Ti", "1a", 0.0006, 0.6762, 0.964], ["Ti", "1a", 0.0006, 0.9699, 0.6737], ["Nb", "1a", -0.0006, 0.4421, 0.1917], ["Nb", "1a", 0.2345, 0.7048, 0.4655], ["Nb", "1a", 0.238, 0.4475, 0.7188], ["Nb", "1a", 0.238, 0.1998, 0.9581], ["Nb", "1a", 0.2416, 0.9404, 0.213], ["Nb", "1a", 0.7577, 0.061, 0.3337], ["Nb", "1a", 0.7609, 0.3187, 0.0774], ["Nb", "1a", 0.7627, 0.5662, 0.8374], ["Nb", "1a", 0.7664, 0.8219, 0.5822], ["Nb", "1a", 0.9994, 0.195, 0.4363], ["Si", "1a", 0.3254, 0.012, 0.7151], ["Si", "1a", 0.3253, 0.7188, 0.0083], ["Si", "1a", 0.3301, 0.2181, 0.5129], ["Si", "1a", 0.3292, 0.5171, 0.2152], ["Si", "1a", 0.6703, 0.3839, 0.6781], ["Si", "1a", 0.6707, 0.682, 0.3806], ["Si", "1a", 0.6751, 0.8803, 0.1704], ["Si", "1a", 0.6753, 0.1741, 0.8766], ["O", "1a", -0.0001, 0.5851, 0.0894], ["O", "1a", 0.0004, 0.7436, 0.4754], ["O", "1a", -0.0001, 0.2436, 0.9759], ["O", "1a", 0.0023, 0.3112, 0.3078], ["O", "1a", 0.169, 0.8291, 0.5785], ["O", "1a", 0.1698, 0.5793, 0.8255], ["O", "1a", 0.1748, 0.9562, 0.7428], ["O", "1a", 0.1755, 0.7461, 0.9519], ["O", "1a", 0.1813, 0.0683, 0.3265], ["O", "1a", 0.1817, 0.3315, 0.0663], ["O", "1a", 0.1783, 0.462, 0.245], ["O", "1a", 0.1809, 0.2476, 0.4564], ["O", "1a", 0.2323, 0.0863, 0.0806], ["O", "1a", 0.234, 0.582, 0.5783], ["O", "1a", 0.2752, 0.3159, 0.8151], ["O", "1a", 0.2746, 0.8138, 0.3131], ["O", "1a", 0.2977, 0.8472, 0.0619], ["O", "1a", 0.298, 0.0656, 0.8426], ["O", "1a", 0.3075, 0.344, 0.5662], ["O", "1a", 0.3087, 0.5682, 0.3408], ["O", "1a", 0.3215, 0.617, 0.1107], ["O", "1a", 0.3229, 0.1133, 0.612], ["O", "1a", 0.4883, 0.4393, 0.6561], ["O", "1a", 0.489, 0.6603, 0.4347], ["O", "1a", 0.4927, 0.9326, 0.1487], ["O", "1a", 0.4948, 0.1507, 0.929], ["O", "1a", 0.5081, 0.9008, 0.68], ["O", "1a", 0.5092, 0.683, 0.8973], ["O", "1a", 0.5078, 0.4013, 0.1756], ["O", "1a", 0.5104, 0.1794, 0.3974], ["O", "1a", 0.6783, 0.2746, 0.7728], ["O", "1a", 0.6794, 0.7769, 0.2712], ["O", "1a", 0.698, 0.4971, 0.7182], ["O", "1a", 0.6973, 0.721, 0.4941], ["O", "1a", 0.6982, 0.996, 0.2117], ["O", "1a", 0.6979, 0.2153, 0.9919], ["O", "1a", 0.7244, 0.9512, 0.4508], ["O", "1a", 0.7255, 0.4532, 0.952], ["O", "1a", 0.7678, 0.7001, 0.6962], ["O", "1a", 0.7668, 0.2009, 0.1954], ["O", "1a", 0.8173, 0.3379, 0.5461], ["O", "1a", 0.8179, 0.55, 0.3346], ["O", "1a", 0.8206, 0.1585, 0.4158], ["O", "1a", 0.8198, 0.4208, 0.1569], ["O", "1a", 0.8264, 0.8338, 0.0393], ["O", "1a", 0.8282, 0.0435, 0.83], ["O", "1a", 0.8289, 0.6643, 0.9114], ["O", "1a", 0.8293, 0.9156, 0.6624], ["O", "1a", 1.0008, 0.0939, 0.5804], ["O", "1a", 1.0004, 0.4792, 0.7406], ["O", "1a", 0.9998, 0.9796, 0.2407]], "relaxed_in": "r²SCAN", "before_relaxation": {"source": "a calculated one from the Materials Project", "space_group": "P1", "cell": {"a": 9.097, "b": 12.079, "c": 12.095, "alpha": 82.69, "beta": 67.99, "gamma": 68.02}, "sites": [["Ba", "1a", 0, 0, 0], ["Ba", "1a", 0.0004, 0.5024, 0.5031], ["Ba", "1a", 0.4042, 0.1976, 0.1963], ["Ba", "1a", 0.4104, 0.697, 0.6968], ["Ba", "1a", 0.5888, 0.4036, 0.402], ["Ba", "1a", 0.5961, 0.8984, 0.8983], ["Ti", "1a", 0.0005, 0.6759, 0.9664], ["Ti", "1a", 0.0005, 0.9721, 0.6741], ["Nb", "1a", 0.0004, 0.443, 0.1929], ["Nb", "1a", 0.2344, 0.7059, 0.4666], ["Nb", "1a", 0.2379, 0.4474, 0.7196], ["Nb", "1a", 0.239, 0.1999, 0.9582], ["Nb", "1a", 0.2421, 0.9397, 0.213], ["Nb", "1a", 0.7573, 0.0607, 0.334], ["Nb", "1a", 0.7617, 0.319, 0.0775], ["Nb", "1a", 0.7622, 0.5666, 0.8382], ["Nb", "1a", 0.7662, 0.8227, 0.583], ["Nb", "1a", 0.9995, 0.1954, 0.4377], ["Si", "1a", 0.326, 0.0137, 0.7152], ["Si", "1a", 0.3256, 0.719, 0.0095], ["Si", "1a", 0.3312, 0.2192, 0.5137], ["Si", "1a", 0.3309, 0.5183, 0.216], ["Si", "1a", 0.6691, 0.385, 0.6795], ["Si", "1a", 0.67, 0.6836, 0.3814], ["Si", "1a", 0.6744, 0.8808, 0.1716], ["Si", "1a", 0.6751, 0.1756, 0.8771], ["O", "1a", 0.0001, 0.587, 0.0916], ["O", "1a", 0.0001, 0.7449, 0.4755], ["O", "1a", 0.0007, 0.2451, 0.9754], ["O", "1a", 0.0022, 0.3132, 0.3101], ["O", "1a", 0.1683, 0.8331, 0.5767], ["O", "1a", 0.1685, 0.577, 0.8294], ["O", "1a", 0.175, 0.959, 0.7418], ["O", "1a", 0.176, 0.7446, 0.9538], ["O", "1a", 0.1792, 0.0676, 0.3279], ["O", "1a", 0.1806, 0.333, 0.0657], ["O", "1a", 0.1822, 0.4622, 0.2435], ["O", "1a", 0.1835, 0.2454, 0.4572], ["O", "1a", 0.2329, 0.0873, 0.0811], ["O", "1a", 0.233, 0.5852, 0.581], ["O", "1a", 0.2772, 0.3137, 0.8125], ["O", "1a", 0.2768, 0.8121, 0.311], ["O", "1a", 0.2968, 0.8485, 0.0607], ["O", "1a", 0.2987, 0.0644, 0.8436], ["O", "1a", 0.3059, 0.3469, 0.5641], ["O", "1a", 0.3078, 0.5673, 0.3429], ["O", "1a", 0.3244, 0.6189, 0.1127], ["O", "1a", 0.3259, 0.1162, 0.6141], ["O", "1a", 0.4887, 0.4393, 0.6559], ["O", "1a", 0.49, 0.6605, 0.4342], ["O", "1a", 0.4933, 0.9331, 0.1489], ["O", "1a", 0.4956, 0.1519, 0.9298], ["O", "1a", 0.5072, 0.9021, 0.6803], ["O", "1a", 0.5082, 0.6843, 0.8982], ["O", "1a", 0.5094, 0.4032, 0.1767], ["O", "1a", 0.5109, 0.1812, 0.3984], ["O", "1a", 0.6755, 0.278, 0.7759], ["O", "1a", 0.6767, 0.78, 0.274], ["O", "1a", 0.6958, 0.4993, 0.7175], ["O", "1a", 0.6958, 0.7208, 0.4956], ["O", "1a", 0.6974, 0.9974, 0.2108], ["O", "1a", 0.699, 0.2144, 0.9926], ["O", "1a", 0.7224, 0.9509, 0.4501], ["O", "1a", 0.7238, 0.4528, 0.9511], ["O", "1a", 0.767, 0.7018, 0.6975], ["O", "1a", 0.7677, 0.2018, 0.1956], ["O", "1a", 0.8168, 0.3376, 0.5487], ["O", "1a", 0.818, 0.5527, 0.3344], ["O", "1a", 0.8227, 0.157, 0.4163], ["O", "1a", 0.8232, 0.4213, 0.1553], ["O", "1a", 0.826, 0.833, 0.0415], ["O", "1a", 0.8272, 0.0455, 0.8294], ["O", "1a", 0.8304, 0.6628, 0.9132], ["O", "1a", 0.8312, 0.9168, 0.6613], ["O", "1a", 0.9995, 0.0961, 0.583], ["O", "1a", 0.9998, 0.4798, 0.7408], ["O", "1a", 0.9997, 0.9794, 0.2413]]}}, "values": {"formation_energy_eV_per_atom": -3.13, "energy_above_hull_meV_per_atom": 4, "cohesive_energy_eV_per_atom": 6.61, "band_gap_eV": 3.31, "density_g_per_cm3": 4.37, "volume_Å3_per_atom": 14.26, "magnetic_order": "none", "dimensions_of_bonding": 3, "is_polar": true, "nearest_neighbours_Å": {"Si–O": 1.61, "Ti–O": 1.73, "Nb–O": 1.8, "Ba–O": 2.82}, "neighbours": {"Ba1, Ba2 and Ba4": "12 O at 2.82 to 3.23 Å [more O from 3.45 Å]", "Ba3 and Ba5": "13 O at 2.83 to 3.27 Å", "Ba6": "11 O at 2.82 to 3.11 Å [1 more O at 3.30 Å]", "Ti1 and Ti2": "5 O at 1.73 to 1.99 Å [TiO₅ square pyramid]", "Nb1, Nb2, Nb4, Nb7, Nb9 and Nb10": "6 O at 1.86 to 2.09 Å [NbO₆ octahedron, uneven bonds, angles 84 to 96°]", "Nb3, Nb5, Nb6 and Nb8": "6 O at 1.80 to 2.19 Å [NbO₆ octahedron, uneven bonds, angles 78 to 103°]", "Si1, Si2, Si3, Si4, Si5, Si6, Si7 and Si8": "4 O at 1.61 to 1.63 Å [SiO₄ tetrahedron, angles 105 to 114°]", "O1 and O49": "1 Ti at 1.73 Å and 1 Nb at 1.96 to 1.97 Å (Ti–O–Nb 159°)", "O2, O3, O9, O10, O43, O44, O50 and O51": "2 Nb at 1.92 to 1.96 Å (141 to 151° apart) and 1 Ba at 2.82 to 2.92 Å", "O4": "2 Nb at 1.93 and 1.95 Å (173° apart) and 2 Ba at 3.13 and 3.22 Å", "O5, O6, O47 and O48": "1 Nb at 1.90 to 1.92 Å, 1 Ti at 1.91 to 1.93 Å (Nb–O–Ti 147 to 151°) and 1 Ba at 2.82 to 2.88 Å", "O7, O8, O45 and O46": "1 Si at 1.63 Å, 1 Ti at 1.97 to 1.99 Å (Si–O–Ti 136 to 137°) and 2 Ba at 2.85 to 3.02 Å", "O11, O12, O17, O18, O19, O20, O23, O24, O25, O26, O27, O28, O29, O30, O33, O34, O35, O36, O41 and O42": "1 Si at 1.61 to 1.63 Å, 1 Nb at 2.03 to 2.09 Å (Si–O–Nb 145 to 155°) and 2 Ba at 2.82 to 3.05 Å", "O13": "2 Nb at 1.86 and 2.19 Å (175° apart) and 2 Ba at 3.10 and 3.12 Å", "O14, O39 and O40": "2 Nb (1 at 1.86 and 1 at 2.17 to 2.19 Å) (175 to 177° apart) and 3 Ba at 3.04 to 3.27 Å", "O15, O16, O37 and O38": "2 Nb (1 at 1.80 to 1.82 and 1 at 2.06 to 2.09 Å) (161 to 162° apart)", "O21, O22, O31 and O32": "2 Si at 1.61 Å (175° apart)"}, "shortest_distances_of_other_pairs_Å": {"Si–Si": 3.22, "Ti–Si": 3.35, "Nb–Si": 3.51, "Ba–Si": 3.54, "Ba–Nb": 3.59, "Ti–Nb": 3.64, "Nb–Nb": 3.64, "Ba–Ti": 3.9}, "lowest_mixture_of_other_formulas": [{"formula": "Ba3Nb6Si4O26", "space_group": "P-62m", "share_of_atoms": 0.844, "formation_energy_eV_per_atom": -3.104, "structure_is_from": "the Materials Project"}, {"formula": "BaTiSi3O9", "space_group": "P-6c2", "share_of_atoms": 0.073, "formation_energy_eV_per_atom": -3.201, "structure_is_from": "the Materials Project"}, {"formula": "Ba4Ti13O30", "space_group": "Cmce", "share_of_atoms": 0.072, "formation_energy_eV_per_atom": -3.389, "structure_is_from": "the Materials Project"}, {"formula": "Ba2TiSi2O8", "space_group": "P4bm", "share_of_atoms": 0.011, "formation_energy_eV_per_atom": -3.291, "structure_is_from": "the Materials Project"}], "energy_above_that_mixture_meV_per_atom": 4}, "notes_on_the_results": {"notes": ["Through its 11 to 13 O, each Ba shares faces with 1 to 3 Ba and 2 to 6 Nb, edges with 1 to 3 Ba, 0 to 2 Ti, 0 to 2 Nb and 4 Si, and corners with 1 to 2 Ba. Through its 5 O, each Ti shares edges with 3 Ba, and corners with 3 Nb and 2 Si. Through its 6 O, each Nb shares faces with 2 to 3 Ba, an edge with 0 to 1 Ba, and corners with 0 to 1 Ti, 3 to 4 Nb (Nb–O–Nb 141 to 177°) and 2 Si. Through its 4 O, each Si shares edges with 3 Ba, and corners with 0 to 1 Ti, 2 to 3 Nb and 1 Si (Si–O–Si 175°).", "The formation energy is relative to bcc Ba, ω-Ti (lower in r²SCAN than its usual form), bcc Nb, diamond Si and O₂ molecules.", "Another structure of this formula, one from the Materials Project in space group Cm, lies 2 meV per atom above the crystal, which counts as a tie, and has nearly the same volume.", "No moments survive from a start with parallel spins.", "Whether the band gap is direct is left open, since the calculated cell is nearly 2 copies of a smaller one, whose bands it folds together."]}, "run_times": {"relaxation_and_ground_state": ["The learned potential PET-MAD, first guess at the structure, which DFT may not use (77 atoms): 78 s on 4 vCPUs (AMD EPYC).", "r²SCAN single point, 2 runs (77 atoms): 45 s (12 k-points, spin-polarised) and 2.1 min (60 k-points) on 16 vCPUs.", "r²SCAN relaxation (77 atoms, 12 k-points, 8 steps): 1.9 min on 16 vCPUs (Intel Xeon).", "r²SCAN single point with band energies, 2 runs (77 atoms, 12 k-points): 2.2 min (bands at 68 k-points) and 5.0 min (bands at 74 k-points) on 16 vCPUs (Intel Xeon).", "Together these used 3.3 vCPU-hours."]}}